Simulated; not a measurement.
{"formula": "YMg2Sn2", "space_group": "P4/mmm", "property": "Mössbauer parameters", "of": {"nucleus": "119Sn"}, "method": {"name": "r²SCAN", "program": "dft", "known_error": "In our tests its isomer shifts missed 27 measured ones by 0.12 mm/s on average, and its splittings were typically a quarter off, and too large for tin(II)."}, "notes": ["The parameters are for atoms at rest. Velocities are for the γ ray of 23.87 keV. The splitting has the sign of eQVzz, for the excited level's tabulated quadrupole moment Q of −132 mb (Stone, IAEA, INDC(NDS)-0833, 2021).", "The isomer shift is against CaSnO₃ or SnO₂, from the density at the nucleus by a straight line that is fitted to the measured shifts of 27 sites. How well it ranks similar crystals hasn't been tested.", "Spin–orbit coupling is left out, which can move the gradients at and beside Sn. In our tests it moved some heavy elements' by next to nothing, and Bi's in Bi₂Se₃ by over half."], "values": {"sites": {"Sn": {"isomer_shift_mm_per_s": 1.96, "quadrupole_splitting_mm_per_s": -0.88, "Vzz_1e21_V_per_m2": 10.6, "asymmetry": 0, "Vzz_axis": "along c (towards a neighbouring Sn)"}}}, "structure": {"cell": {"a": 4.389, "c": 6.552}, "sites": [["Y", "1a", 0, 0, 0], ["Mg", "2e", 0, 0.5, 0.5], ["Sn", "2h", 0.5, 0.5, 0.2105]], "relaxed_in": "r²SCAN", "starting_structure": "a guess, made by putting other elements into a structure that a learned potential had relaxed, and scaling its cell"}, "ground_state": {"method": "r²SCAN", "program": "dft", "energy_above_hull_meV_per_atom": 146, "magnetic_order": "none"}, "notes_on_the_results": {"notes": ["By Löwdin's projections, Sn's valence shell holds 1.54 s and 3.59 p electrons, of which the p orbital along the axis of Vzz holds 1.03 electrons, and the two across it 1.28 each on average. These counts move charge from anions to cations, so they compare only between sites with like neighbours, and to about 0.03 electron. In our tests such counts followed large changes of a gradient, but not always those of about 10%. In a few test crystals an s electron was worth about +3.6 mm/s of shift, and a p electron −0.4."]}, "run_times": {"this_property": ["r²SCAN single point with electric field gradients, 2 runs (5 atoms): 14 s (1,400 k-points) and 28 s (3,042 k-points) on 4 vCPUs (AMD EPYC).", "r²SCAN single point (5 atoms, 640 k-points): 11 s on 4 vCPUs (AMD EPYC).", "Together these used 3.5 vCPU-minutes."]}}